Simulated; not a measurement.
{"material": "amorphous Al₀.₈Ti₀.₂O₁.₆ on Si₃Ge", "family": "amorphous insulators on silicon, germanium and other cubic channels", "design": {"channel": "Si3Ge", "host": "Al", "guest": "Ti", "share": 0.2, "nitrogen": 0}, "what": "one cell of amorphous Al₀.₈Ti₀.₂O₁.₆", "formula": "Al36Ti9O72", "method": "Quenched from the melt with the learned potential PET-MAD, which also gave the vibrations, and relaxed with its cell in r²SCAN (our DFT code). The gap with vibrations is from one snapshot, so its difference from the gap at rest is noisy. A gap is at Γ. It passes over one filled level for every 20 anions, and up to as many empty ones that are spread over fewer than ten atoms. Our DFT code is version 0.2.0, and VASP is version 6.6.1, in our patched build r10. PET-MAD gives forces in two ways, as the gradient of its energy and by a quicker direct prediction, which needn't agree with it. This cell was quenched with the gradient, and the glasses in the method's own check against measurements with the direct forces. The optical permittivity is from r²SCAN in VASP.", "check_against_measurements": {"summary": "This method failed its check, against internal photoemission from one group on 12 channels and photoemission from seven groups on silicon. Between channels, a change in the insulator's conduction edge over the channel's valence edge was 0.68 eV off (root mean square), where 0.5 was allowed and predicting no change gives 0.70. A change of insulator was 0.69 eV off for electrons, against 0.64, and 0.87 for holes, against 0.92. Without silica, both were about twice as far off as predicting no change. Against internal photoemission, the conduction edges of insulators other than silica lay 0.5 eV too low on silicon, on average, and 0.5 eV too high on germanium. Barriers for holes were 0.7 eV too high on average, and Al₂O₃'s and HfO₂'s on silicon 0.9 to 2.3 eV too high. Nine of the alloy channels weren't compared, SiGe among them. The channel's gap, which the barrier for electrons subtracts, is unchecked, as are the density, the permittivity and the bonds.", "properties": {}}, "caveats": ["By our own rule, a cell is partly crystallised if its cations' strongest Bragg peak is over half a perfect crystal's. Glassy ones have 0.15 to 0.4 of it, and some lie between.", "The hybrid's gaps of these glasses can miss those of real films by about 2 eV either way. Silica's is 9.9 eV against a measured 8.9 (Afanas'ev and Stesmans, 2000)."], "quench_ps": 13.8, "partly_crystallised": false, "density_g_cm3": 3.068, "optical_permittivity_zz": 3.031, "gap_ev": {"r2scan": 4.195, "hse06": 5.576, "dielectric_dependent_pbe0": 7.207, "dielectric_dependent_pbe0_with_vibrations": 6.608}, "cations": {"Al": {"anions_around": 4.472, "median_bond_angstrom": 1.809}, "Ti": {"anions_around": 5.222, "median_bond_angstrom": 1.896}}, "largest_force_left_ev_angstrom": 0.037, "structure_from_learned_potential": {"lattice_angstrom": [[11.208, 0.0, 0.0], [0.0, 11.208, 0.0], [0.0, 0.0, 11.208]], "sites_fractional": [["O", 0.2281, 0.49, 0.0315], ["O", 0.7767, 0.925, 0.1599], ["O", 0.2496, 0.6303, 0.3539], ["O", 0.7457, 0.5887, 0.3861], ["Al", 0.5887, 0.4043, 0.0787], ["O", 0.6033, 0.5407, 0.5816], ["O", 0.8779, 0.9839, 0.654], ["Al", 0.7135, 0.7156, 0.8831], ["Al", 0.722, 0.2289, 0.8672], ["Al", 0.8134, 0.2784, 0.1555], ["O", 0.9688, 0.6845, 0.618], ["Al", 0.8254, 0.3103, 0.586], ["Al", 0.8218, 0.4657, 0.9772], ["O", 0.1397, 0.9909, 0.5101], ["Al", 0.5007, 0.945, 0.6187], ["O", 0.7985, 0.8206, 0.8139], ["Al", 0.1709, 0.2244, 0.8078], ["Al", 0.8421, 0.025, 0.0453], ["Al", 0.0875, 0.8552, 0.0897], ["Al", 0.4537, 0.3069, 0.8551], ["O", 0.8758, 0.3124, 0.0112], ["O", 0.9594, 0.2216, 0.5713], ["O", 0.681, 0.374, 0.9281], ["O", 0.2268, 0.2262, 0.5212], ["Al", 0.4406, 0.3936, 0.3177], ["Al", 0.6075, 0.6914, 0.5394], ["O", 0.4176, 0.7622, 0.9545], ["O", 0.0431, 0.8167, 0.2319], ["O", 0.7424, 0.4908, 0.1115], ["O", 0.3782, 0.0619, 0.9447], ["O", 0.3038, 0.8202, 0.7862], ["Al", 0.2675, 0.8122, 0.9514], ["O", 0.0828, 0.3313, 0.3715], ["Ti", 0.0417, 0.9486, 0.3641], ["Ti", 0.4146, 0.7426, 0.2986], ["O", 0.9824, 0.5745, 0.3883], ["Al", 0.6092, 0.5168, 0.86], ["Al", 0.246, 0.0861, 0.5776], ["O", 0.4836, 0.9537, 0.7808], ["O", 0.3222, 0.8616, 0.3631], ["O", 0.3078, 0.328, 0.7983], ["O", 0.565, 0.1877, 0.846], ["O", 0.1551, 0.2741, 0.9583], ["O", 0.6528, 0.2594, 0.1369], ["O", 0.9785, 0.9429, 0.0057], ["Al", 0.4596, 0.772, 0.788], ["Ti", 0.5895, 0.1845, 0.476], ["O", 0.1525, 0.5819, 0.7952], ["O", 0.5344, 0.5357, 0.002], ["O", 0.1893, 0.9537, 0.9079], ["O", 0.04, 0.8356, 0.758], ["O", 0.4522, 0.061, 0.1744], ["Ti", 0.2387, 0.8492, 0.4983], ["Al", 0.0435, 0.9611, 0.8556], ["Ti", 0.8625, 0.5982, 0.5055], ["O", 0.8896, 0.9746, 0.3856], ["Ti", 0.3172, 0.0509, 0.1011], ["O", 0.6555, 0.0862, 0.3211], ["O", 0.5789, 0.6706, 0.8101], ["O", 0.3495, 0.5261, 0.6545], ["O", 0.6124, 0.9833, 0.0105], ["Al", 0.0872, 0.6807, 0.323], ["Al", 0.0044, 0.4438, 0.2835], ["O", 0.5675, 0.4522, 0.2415], ["Al", 0.561, 0.1622, 0.2238], ["O", 0.7659, 0.5689, 0.8723], ["O", 0.2548, 0.1058, 0.7332], ["O", 0.1372, 0.7294, 0.9965], ["O", 0.5126, 0.7021, 0.4116], ["O", 0.1597, 0.4742, 0.5586], ["O", 0.2494, 0.1956, 0.1499], ["O", 0.6579, 0.7386, 0.0259], ["O", 0.9869, 0.496, 0.9701], ["O", 0.7587, 0.7392, 0.5679], ["Al", 0.2221, 0.4509, 0.7195], ["Al", 0.9156, 0.1285, 0.6977], ["Al", 0.6398, 0.87, 0.1072], ["Al", 0.5322, 0.0466, 0.9024], ["O", 0.0945, 0.5638, 0.2076], ["O", 0.7961, 0.1034, 0.9217], ["Al", 0.2803, 0.5635, 0.5044], ["Al", 0.0291, 0.3468, 0.013], ["O", 0.091, 0.7982, 0.4345], ["Al", 0.2532, 0.5455, 0.1906], ["O", 0.2458, 0.8981, 0.1068], ["Al", 0.7919, 0.0289, 0.28], ["O", 0.0518, 0.3322, 0.1648], ["O", 0.8648, 0.4579, 0.5773], ["O", 0.523, 0.8012, 0.1862], ["Al", 0.7229, 0.4907, 0.2698], ["Ti", 0.8719, 0.8253, 0.673], ["O", 0.8496, 0.3843, 0.273], ["Al", 0.3136, 0.9834, 0.8101], ["O", 0.4894, 0.2444, 0.3381], ["O", 0.0985, 0.0748, 0.2816], ["Ti", 0.1002, 0.3184, 0.5403], ["O", 0.105, 0.3355, 0.7176], ["O", 0.2302, 0.7083, 0.586], ["O", 0.86, 0.1288, 0.1731], ["O", 0.7242, 0.2652, 0.4809], ["Al", 0.1212, 0.5767, 0.9525], ["O", 0.3775, 0.6399, 0.164], ["O", 0.5239, 0.4208, 0.773], ["O", 0.0333, 0.1109, 0.8015], ["Al", 0.1077, 0.7022, 0.6942], ["O", 0.3512, 0.9691, 0.5757], ["Al", 0.5008, 0.6792, 0.0617], ["Al", 0.1272, 0.2255, 0.2543], ["O", 0.4381, 0.3219, 0.0147], ["O", 0.5951, 0.0445, 0.5567], ["O", 0.5144, 0.7899, 0.6295], ["Ti", 0.4857, 0.44, 0.6051], ["O", 0.3161, 0.4024, 0.219], ["O", 0.8005, 0.2408, 0.7286], ["O", 0.5015, 0.2787, 0.5761], ["O", 0.399, 0.4671, 0.4479], ["Al", 0.2859, 0.3387, 0.0647]]}, "structure_after_r2scan": {"lattice_angstrom": [[10.999, 0.115, 0.065], [0.115, 11.05, -0.297], [0.065, -0.297, 11.384]], "sites_fractional": [["O", 0.2252, 0.4899, 0.0339], ["O", 0.7827, 0.9132, 0.1617], ["O", 0.2464, 0.6335, 0.3582], ["O", 0.7317, 0.5976, 0.3985], ["Al", 0.5843, 0.4073, 0.0788], ["O", 0.6078, 0.5272, 0.5763], ["O", 0.8738, 0.9829, 0.6541], ["Al", 0.7126, 0.7132, 0.8786], ["Al", 0.7256, 0.2283, 0.8627], ["Al", 0.8115, 0.2788, 0.1557], ["O", 0.9729, 0.6787, 0.6276], ["Al", 0.8246, 0.3053, 0.5853], ["Al", 0.8208, 0.4683, 0.9841], ["O", 0.1422, 0.9969, 0.5163], ["Al", 0.5089, 0.9304, 0.6152], ["O", 0.7933, 0.8243, 0.8177], ["Al", 0.1723, 0.229, 0.806], ["Al", 0.8207, 0.0196, 0.0353], ["Al", 0.0795, 0.8598, 0.0956], ["Al", 0.4561, 0.3039, 0.8517], ["O", 0.8762, 0.3144, 0.0176], ["O", 0.962, 0.2128, 0.5697], ["O", 0.6805, 0.3725, 0.9331], ["O", 0.2284, 0.226, 0.5237], ["Al", 0.4373, 0.3955, 0.3177], ["Al", 0.6165, 0.6731, 0.5178], ["O", 0.4136, 0.7631, 0.95], ["O", 0.0454, 0.8219, 0.2378], ["O", 0.7384, 0.5018, 0.1169], ["O", 0.3932, 0.0534, 0.9445], ["O", 0.3013, 0.8182, 0.7835], ["Al", 0.2625, 0.8165, 0.9487], ["O", 0.083, 0.3361, 0.3741], ["Ti", 0.0454, 0.958, 0.3694], ["Ti", 0.4097, 0.7482, 0.2955], ["O", 0.9766, 0.5815, 0.3905], ["Al", 0.6096, 0.5116, 0.862], ["Al", 0.2565, 0.0882, 0.5816], ["O", 0.4955, 0.942, 0.7778], ["O", 0.309, 0.8689, 0.3583], ["O", 0.3089, 0.3338, 0.7975], ["O", 0.5698, 0.18, 0.8421], ["O", 0.1588, 0.2717, 0.9587], ["O", 0.6491, 0.2618, 0.1366], ["O", 0.9745, 0.9461, 0.0072], ["Al", 0.4592, 0.7616, 0.7775], ["Ti", 0.5856, 0.1738, 0.4719], ["O", 0.1532, 0.5856, 0.7995], ["O", 0.5291, 0.5361, 0.001], ["O", 0.1935, 0.9655, 0.9109], ["O", 0.0392, 0.843, 0.7635], ["O", 0.4568, 0.0548, 0.1672], ["Ti", 0.2352, 0.8481, 0.4979], ["Al", 0.0428, 0.972, 0.8641], ["Ti", 0.8681, 0.5971, 0.5158], ["O", 0.8907, 0.9904, 0.3866], ["Ti", 0.3189, 0.0482, 0.0941], ["O", 0.653, 0.0828, 0.3142], ["O", 0.5793, 0.661, 0.8067], ["O", 0.3531, 0.5309, 0.6602], ["O", 0.6416, 0.9886, 0.0118], ["Al", 0.0818, 0.687, 0.3269], ["Al", 0.0014, 0.4456, 0.2871], ["O", 0.5604, 0.4592, 0.2419], ["Al", 0.5604, 0.1625, 0.2206], ["O", 0.7687, 0.564, 0.875], ["O", 0.2665, 0.1078, 0.7359], ["O", 0.1312, 0.7339, 0.9956], ["O", 0.5049, 0.7019, 0.4058], ["O", 0.1611, 0.4759, 0.5644], ["O", 0.2521, 0.1965, 0.1463], ["O", 0.6514, 0.7417, 0.0183], ["O", 0.9871, 0.4963, 0.9745], ["O", 0.7616, 0.7352, 0.5753], ["Al", 0.2236, 0.4526, 0.7185], ["Al", 0.9198, 0.1282, 0.6964], ["Al", 0.6409, 0.8704, 0.1109], ["Al", 0.5495, 0.0383, 0.9002], ["O", 0.0883, 0.5659, 0.2118], ["O", 0.8056, 0.1031, 0.9093], ["Al", 0.2792, 0.566, 0.5075], ["Al", 0.031, 0.3481, 0.019], ["O", 0.0794, 0.8044, 0.4426], ["Al", 0.249, 0.549, 0.1906], ["O", 0.2412, 0.9007, 0.1049], ["Al", 0.7962, 0.0278, 0.2744], ["O", 0.052, 0.3314, 0.168], ["O", 0.8784, 0.4487, 0.5684], ["O", 0.5204, 0.8054, 0.1852], ["Al", 0.7159, 0.5007, 0.2727], ["Ti", 0.872, 0.8257, 0.6795], ["O", 0.8435, 0.3897, 0.2745], ["Al", 0.3206, 0.9829, 0.8107], ["O", 0.4856, 0.2453, 0.3363], ["O", 0.1044, 0.0787, 0.285], ["Ti", 0.0965, 0.3195, 0.5418], ["O", 0.104, 0.3377, 0.717], ["O", 0.2278, 0.7104, 0.5866], ["O", 0.8521, 0.1255, 0.1656], ["O", 0.7192, 0.2588, 0.4847], ["Al", 0.1207, 0.5776, 0.9535], ["O", 0.3676, 0.6484, 0.1601], ["O", 0.532, 0.4108, 0.7692], ["O", 0.0381, 0.1157, 0.7985], ["Al", 0.1134, 0.7068, 0.703], ["O", 0.3558, 0.9604, 0.5768], ["Al", 0.4938, 0.6847, 0.0575], ["Al", 0.1314, 0.2282, 0.2552], ["O", 0.4389, 0.3204, 0.0099], ["O", 0.5946, 0.0326, 0.5467], ["O", 0.5184, 0.773, 0.6224], ["Ti", 0.4857, 0.4337, 0.6057], ["O", 0.3144, 0.4055, 0.2177], ["O", 0.8024, 0.2457, 0.727], ["O", 0.4883, 0.2667, 0.5731], ["O", 0.398, 0.4659, 0.4521], ["Al", 0.2859, 0.3373, 0.0632]]}, "run_times": ["r²SCAN and HSE06 on the channel's crystal in our DFT code (8 atoms): 120 s on 16 vCPUs (Intel Xeon).", "melt and quench of the insulator on the channel with PET-MAD, 10 runs (234 atoms): 665 to 1,582 s each on 16 vCPUs (AMD EPYC, Intel Xeon).", "r²SCAN relaxation of the stack in our DFT code, 10 runs (234 atoms): 103 to 419 s each on 16 vCPUs (AMD EPYC, Intel Xeon).", "melt, quench and vibrations of the glass with PET-MAD, on its energy's gradient, 6 runs (117 atoms): 2,584 to 2,956 s each on 4 vCPUs (Intel Xeon).", "r²SCAN relaxation of the glass in our DFT code, 6 runs (117 atoms): 108 to 408 s each on 16 vCPUs (AMD EPYC, Intel Xeon).", "levels of the glass in our DFT code, once with HSE06 and twice with dielectric-dependent PBE0, 6 runs (117 atoms): 160 to 321 s each on 16 vCPUs (AMD EPYC, Intel Xeon)."]}